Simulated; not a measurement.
{"step": "CH3CH(CH2)OH* → CH3C(CH2)OH* + H*", "face": "Co(0001)", "about": "Part of a network of reactions for the thermal atomic layer deposition of Co on itself. The slab was cut from the crystal at rev-vdW-DF2's lattice (a = 2.478, c = 4.003 Å), and is 6.0 Å thick, with its lowest 50% of atoms held. It's a magnet in rev-vdW-DF2, with up to 1.7 μB on an atom, and the learned potentials that proposed its structures take no spin. In rev-vdW-DF2's tests of this slab with Cl, CO and an adatom, a finer k-mesh than the energies' moved an energy of adsorption by up to 0.02 eV (1.2%), a wider cell (where the site was the same) by 0.01 eV (0.7%), and more held layers by 0.02 eV (0.9%), where the percentages are of those energies' mean size. r²SCAN+rVV10 makes the clean slab a stronger magnet than rev-vdW-DF2 does (1.80 μB an atom against 1.67), and can stand apart on it: counted from CH₄ and H₂, it puts a C atom 0.67 eV higher, against at most 0.13 on the pure metals without spin.", "method": "Plane-wave PAW DFT in our DFT code. rev-vdW-DF2 made the structures and vibrations, from starts that learned potentials proposed, and r²SCAN+rVV10, optB88-vdW and RPBE are single points on those structures. optB88-vdW is close kin to rev-vdW-DF2, so their agreement shows little, and RPBE has no dispersion, so it binds large fragments too weakly. A star marks what is adsorbed. Each fragment is alone in its cell on a clean face, where a film that grows is crowded and rough. Energies are electronic, with no zero-point energy unless they say so. The slab is Co64, with its lowest 32 atoms held, in a cell of 0.85 nm² by 22.5 Å, with a dipole correction. Its k-mesh is 2×2 shifted for structures and 3×3 shifted for energies, which are extrapolated from a Gaussian smearing of 0.2 eV. Each energy had a search for lower electronic states. rev-vdW-DF2's also tested for a magnet, and the other methods have spin only where it found one. Wavenumbers are with the slab held still, so by the reduced mass the stretch of a bond to one of its atoms is too low, by up to about half where that atom is much the lighter. Reactants and products are each at their lowest found, and apart, from runs that aren't among those timed here. Atoms count as bonded within 1.22 times the sum of their covalent radii plus 0.1 Å, and hollows of different stacking aren't told apart.", "search": "The learned potential PET-MAD began 18 scans and 40 guesses with the bonds half made, and refined the lowest, which it also tried at 24 other places. Another learned potential climbed from 32 copies of the lowest tops. DFT tried 3 of the lowest paths, and a lower one may exist. Moves between sites and conformers are taken to be faster than the step. One calculator jumped between all these structures, which is the likely cause of any warning on its trajectory's energy.", "known_errors": ["Against 15 barriers of small molecules on Ru, Rh, Ir and NiAl, derived from measurements (three are those of functionals that match molecular beams, one of them RPBE), the mean absolute error was 0.41 eV (46% of the mean size) in rev-vdW-DF2, 0.50 (55%) in r²SCAN+rVV10, 0.35 (39%) in optB88-vdW and 0.16 (18%) in RPBE. On average rev-vdW-DF2 put the 7 from the gas 0.56 eV (77%) too low, the 5 splittings on the surface 0.29 eV (31%) too low and the 3 recombinations 0.28 eV (22%) too high. In rev-vdW-DF2, 29 differences between them of over 0.2 eV (0.87 on average) were 58% off, and 86% had the right sign. So rev-vdW-DF2 missed our pass mark (0.2 eV and 25%, with differences under 50% off and 85% right in sign). RPBE met it. Trends between faces are barely tested. No measured case had a halogen, a precursor or a large ligand, or was on Mo or a silicide.", "A random 162 steps were searched again on PET-MAD alone, about three times as hard and from another seed. In rev-vdW-DF2 its top was over 0.1 eV lower (about 14% of a typical barrier) in 24, and that much higher in 11. Only 10 of the lower ones were converged saddles that lead to the products, and those were at most 0.5 eV lower.", "As a test of the program alone, VASP made r²SCAN+rVV10 single points on the same structures for 1099 steps of smaller fragments without spin. Its barriers differed from our DFT code's by a mean 0.004 eV (0.6% of their mean size), and by at most 0.03."], "outcome": "The top is a saddle that was converged on DFT's forces, with a negative curvature along its mode. DFT relaxations from its two sides gave the structures before and after it. Those could stop at 0.05 eV/Å, so either may be a shelf and no true minimum.", "top_above_the_reactants_eV": {"rev-vdW-DF2": 0.2, "r²SCAN+rVV10": 0.22, "optB88-vdW": 0.33, "RPBE": 0.44, "range": "0.24 eV, 81% of their mean size (0.13 eV without RPBE)"}, "reaction_energy_eV": {"rev-vdW-DF2": -0.45, "r²SCAN+rVV10": -0.42, "optB88-vdW": -0.34, "RPBE": -0.15, "range": "0.30 eV, 88% of their mean size (0.11 eV without RPBE)", "signs": "agree"}, "rates": {"about": "By transition-state theory, at kT/h over the highest in free energy of the top and the two sides, with no tunnelling, diffusion or count of equivalent paths. Where two fragments meet, a constant is per site, and is to be multiplied by both coverages. The adsorbate's atoms vibrate harmonically on a rigid slab, with imaginary modes and those under 50 cm⁻¹ raised to that, which understates the entropy of what is loosely bound.", "°C": [200, 300, 400], "forward": {"rev-vdW-DF2_zero_point_change_to_the_top_eV": -0.16, "rev-vdW-DF2_prefactor_over_the_top_at_300_°C_per_s": "2.2e+12", "log10_rate_constant_per_s": {"rev-vdW-DF2": [11.9, 12.0, 12.1], "r²SCAN+rVV10": [11.7, 11.8, 12.0], "optB88-vdW": [10.6, 10.9, 11.2], "RPBE": [9.3, 9.9, 10.3], "range": [2.6, 2.1, 1.8], "range_without_RPBE": [1.3, 1.1, 0.9]}}, "backward": {"rev-vdW-DF2_zero_point_change_to_the_top_eV": -0.01, "rev-vdW-DF2_prefactor_over_the_top_at_300_°C_per_s": "8.7e+12", "log10_rate_constant_per_s": {"rev-vdW-DF2": [6.1, 7.3, 8.2], "r²SCAN+rVV10": [6.2, 7.4, 8.3], "optB88-vdW": [5.9, 7.2, 8.1], "RPBE": [6.7, 7.9, 8.6], "range": [0.8, 0.7, 0.5], "range_without_RPBE": [0.3, 0.2, 0.2]}}}, "in_rev-vdW-DF2": {"apart": {"CH3CH(CH2)OH*": "C to 2 Co; O to 1 Co", "CH3C(CH2)OH*": "C to 3 Co; C to 1 Co", "H*": "H to 3 Co"}, "along_the_path": {"before": {"eV_against_the_top_on_the_structures_mesh": -0.2, "parting_C4–H5_Å": 1.1, "bonded": "C to 2 Co; O to 1 Co"}, "top": {"eV_against_the_top_on_the_structures_mesh": 0.0, "parting_C4–H5_Å": 1.41, "bonded": "C to 3 Co; C to 1 Co; H to 1 Co"}, "after": {"eV_against_the_top_on_the_structures_mesh": -0.42, "parting_C4–H5_Å": 2.22, "bonded": "C to 3 Co; H to 1 Co; C to 1 Co; H to 3 Co"}}, "at_the_top": {"bonds_to_the_slab_Å": {"C1–Co(s)": [2.09, 2.12, 2.27], "C4–Co(s)": [2.1], "H5–Co(s)": [1.6]}, "own_bonds_Å": {"C1–C4": 1.49, "C4–C6": 1.51, "C4–O10": 1.43}, "bader_charge_e": -0.39, "bader_charges_e": {"C1": -0.32, "C4": 0.36, "C6": 0.03, "O10": -1.05}, "work_function_eV": {"clean": 5.21, "with_it": 4.09}, "d_band_centre_of_the_bonded_atoms_when_clean_eV": -1.39, "moment_of_the_cell_μB": {"clean": 106.89, "with_it": 105.83}, "largest_move_of_a_slab_atom_Å": 0.12, "wavenumbers_cm-1": "652i 81 116 153 203 245 274 341 425 447 493 530 653 771 802 928 980 1023 1085 1095 1150 1269 1319 1354 1429 1435 1693 2542 2850 2936 3006 3018 3511", "structure_Å": "C1 0.00 0.00 1.65; H2 -0.88 0.68 1.88; H3 0.90 0.45 2.13; C4 -0.31 -1.36 2.17; H5 0.04 -2.45 1.33; C6 0.46 -1.85 3.38; H7 1.54 -1.75 3.20; H8 0.24 -2.91 3.59; H9 0.18 -1.24 4.26; O10 -1.73 -1.49 2.29; H11 -1.95 -2.43 2.46; Co(s) 0.17 -1.41 0.12; Co(s) -1.09 0.78 0.01; Co(s) 1.40 0.74 0.03"}}, "run_times": ["a search for a fragment's poses with the learned potential PET-MAD (75 atoms): 546 s on 16 vCPUs (AMD EPYC).", "a search for a step's saddles with the learned potential PET-MAD (75 atoms): 1,659 s on 16 vCPUs (AMD EPYC).", "rev-vdW-DF2 search for a saddle and its ends in our DFT code, with the learned potential PET-MAD choosing the steps (75 atoms): 2,614 s on 16 vCPUs (AMD EPYC).", "rev-vdW-DF2 relaxation of a slab in our DFT code (64 atoms): 82 s on 16 vCPUs (Intel Xeon).", "rev-vdW-DF2 single point on a slab in our DFT code, with a search for lower electronic states, 3 runs (64 to 75 atoms): 138 to 352 s each on 16 vCPUs (Intel Xeon).", "r²SCAN+rVV10 single point on a slab in our DFT code, with a search for lower electronic states, 2 runs (64 to 75 atoms): 241 to 330 s each on 16 vCPUs (AMD EPYC).", "optB88-vdW single point on a slab in our DFT code, with a search for lower electronic states, 2 runs (64 to 75 atoms): 277 to 502 s each on 16 vCPUs (AMD EPYC, Intel Xeon).", "RPBE single point on a slab in our DFT code, with a search for lower electronic states, 2 runs (64 to 75 atoms): 124 to 502 s each on 16 vCPUs (AMD EPYC, Intel Xeon).", "searches for saddles and their ends with a learned potential, and not DFT (75 atoms): 21 s on one shared H100.", "rev-vdW-DF2 force constants of an adsorbate by finite differences in our DFT code, 2 runs (75 atoms): 545 to 750 s each on 16 vCPUs (AMD EPYC)."]}